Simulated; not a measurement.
{"formula": "ZnGaAlO4", "space_group": "Imma", "property": "point defect", "of": {"defect": "In on Zn's site"}, "method": {"name": "HSE06 supercell at one k-point, with the atoms held where r²SCAN left them after a search in PBEsol, and corrected for its size", "program": "VASP 6.6.1, with our DFT code for the band gap and the permittivities, and pydefect 0.10.1 for the correction"}, "notes": ["Charges from +1 to −1 were calculated, in a supercell of 84 atoms whose images lie 10.0 Å apart. There, at one mean-value k-point, away from Γ, VASP relaxed ten defect structures with PBEsol, and then, with r²SCAN, the best at each charge that the defect held. A relaxation stops, often at its first step in the second functional, once it is predicted to gain under 4 meV more in the first or 8 meV in the second, and that gain is counted. One that runs out of steps may have up to 50 meV left. The size correction (after Kumagai and Oba) uses a static permittivity of 9.4 to 9.7 by axis.", "Only the nearest neighbours are listed, so longer bonds may be left out.", "The remaining notes are on the crystal's structure and ground state.", "The gap in r²SCAN is typically 20 to 30% too narrow, by our tests."], "caution": "Some of these results are doubtful; see the notes after them.", "structure": {"cell": {"a": 5.76, "b": 5.835, "c": 8.22}, "sites": [["Zn", "4e", 0, 0.25, 0.6266], ["Ga", "4a", 0, 0, 0], ["Al", "4c", 0.25, 0.25, 0.25], ["O", "8h", 0, 0.0309, 0.2414], ["O", "8i", 0.2298, 0.25, 0.0176]], "relaxed_in": "r²SCAN", "starting_structure": "a calculated one from the Alexandria database"}, "values": {"host_band_gap_eV": 5.1, "stable_charges": [1, 0], "further_charges_may_be_stable": true, "transition_levels": [{"charges": "+1/0", "above_valence_band_eV": null, "below_conduction_band_eV": null}]}, "ground_state": {"method": "r²SCAN", "program": "our DFT code", "energy_above_hull_meV_per_atom": 8, "magnetic_order": "none"}, "notes_on_the_results": {"notes": ["VASP then ran HSE06 on three of the defect's structures and on the perfect cell, with the atoms held. Those are the states that were stable in r²SCAN or might become so, and the hybrid hasn't tested any other charge. The valence-band top is the perfect cell's highest level, moved by r²SCAN's step from its k-point to the true top, and the gap of 5.1 eV is HSE06's by our DFT code.", "As the Fermi level rises through the gap, the defect's charge goes from +1 to 0. (+1/0) isn't settled: at a charge of 0, the study in r²SCAN, with self-interaction taken out, traps its electron, and the hybrid binds it less than that study does, and by under 0.6 eV if at all, on a structure from that study. It isn't known whether the defect can turn negative.", "Counting from the valence-band top, the study from r²SCAN's energies, in the same gap, has (+1/0) at 4.64 eV. That study's energy at a charge of 0 isn't plain r²SCAN's, whose self-interaction tends to spread a carrier. The trapped electron's energy is taken from its orbital, as calculated in the same structure without that carrier. Not all of that study's levels are settled.", "At a charge of +1, it has 4 O at 2.02 Å, where Zn had 4 O at 1.96 Å.", "With self-interaction taken out, the study in r²SCAN traps an electron 0.46 eV from the conduction-band bottom, at a charge of 0. Methods can differ by half an eV or more on such a carrier, even on one structure.", "These further numbers aren't settled. A state at a charge of 0 isn't counted, since a carrier is bound less than in r²SCAN with its self-interaction taken out. If it is counted, then by HSE06's own states, at +1 and 0, (+1/0) lies 0.11 eV inside the conduction band.", "No starting structure put a second electron into the first one's distortion, so a state with two may lie lower than any here, which would deepen its level or add one.", "HSE06 often makes so wide a gap too narrow, by a few tenths of an eV or, in the widest, by over 2 eV, so levels may lie further from one edge or both than is given, and one just inside the true gap may be missed."], "on_the_method": {"known_error": "Twenty donors' levels were 0.13 eV from measured ones on average, but the eight deeper than 0.1 eV were 0.3 off and the worst 1.2."}}, "run_times": {"this_property": ["Our DFT code, r²SCAN single point (14 atoms, 4×4×4 k-mesh): 5 s on 4 vCPUs (Intel Xeon 6975P-C).", "Our DFT code, HSE06 single point with band energies (14 atoms, 48 k-points, bands at 2 k-points): 25 s on 16 vCPUs (Intel Xeon).", "Our DFT code, r²SCAN single point with band energies (14 atoms, 5×5×5 k-mesh, bands at 4 k-points): 9 s on 4 vCPUs (Intel Xeon 6975P-C).", "Our DFT code, r²SCAN DFPT Γ-point phonons, permittivity and Born charges with their ground state (14 atoms, 4×4×4 k-mesh, further k-points of its own for the field's response): 63 s on 4 vCPUs (Intel Xeon 6975P-C).", "pydefect, finite-size charge corrections, 17 runs: 2 to 3 s each on 4 vCPUs (AMD EPYC), summing to 47 s.", "Its runs, timed or not, include those on the perfect crystal, and the semilocal search for the defect's structures."]}}